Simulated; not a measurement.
{"formula": "Ta4CoNi", "space_group": "P4/mcc", "property": "plasma frequency and Fermi velocity", "method": {"name": "r²SCAN", "program": "The DFT code and BoltzTraP2 26.3.1", "known_error": "In our tests on 28 metals, its plasma frequencies missed the measured ones by 13% in the median and were mostly too high, most of all in the magnets Fe and FeSn, at 1.7 and 2.6 times the measured."}, "notes": ["BoltzTraP2 interpolated the bands from 1782 irreducible k-points. The sums over the Fermi surface are at 300 K, without spin–orbit coupling. The plasma frequency is Drude's, unscreened. All electrons are taken to have one mean free path λ, which isn't calculated. Correlations that make electrons heavier are left out."], "values": {"plasma_frequency_eV": 3.35, "rms_fermi_velocity_1e5_m_per_s": 2.56, "resistivity_times_mean_free_path_1e-16_ohm_m2": 12.5, "lowest_plasma_frequency_eV": 3.19, "highest_plasma_frequency_eV": 3.66, "resistivity_times_mean_free_path_along_best_axis_1e-16_ohm_m2": 10.5, "resistivity_times_mean_free_path_along_worst_axis_1e-16_ohm_m2": 13.9}, "structure": {"cell": {"a": 6.137, "c": 4.901}, "sites": [["Ta", "8m", 0.1574, 0.337, 0], ["Co", "2a", 0, 0, 0.25], ["Ni", "2c", 0.5, 0.5, 0.25]], "relaxed_in": "r²SCAN", "starting_structure": "a calculated one from the Alexandria database"}, "ground_state": {"method": "r²SCAN", "program": "dft", "energy_above_hull_meV_per_atom": 0, "magnetic_order": "none"}, "notes_on_the_results": {"notes": ["The plasma frequency is 3.19 eV in the ab plane and 3.66 along c, with a root mean square of 3.35. On their own k-mesh, these sums have 1.01 states per eV and atom at the Fermi level.", "The resistivity times λ is 13.9 × 10⁻¹⁶ Ω m² in the ab plane and 10.5 along c, with a harmonic mean of 12.5."]}, "run_times": {"this_property": ["r²SCAN single point with band energies (12 atoms, 250 k-points, bands at 54 k-points): 31 s on 4 vCPUs (Intel Xeon).", "r²SCAN single point with band energies, 9 runs (12 atoms, 250 k-points): from 10 s (bands at 294 k-points) to 40 s (bands at 891 k-points) on 16 vCPUs, summing to 3.4 min.", "BoltzTraP2, band interpolation and Boltzmann transport, 5 runs (12 atoms): from 4 s (9 bands, 54 irreducible k-points) to 37 s (10 bands, 1,782 irreducible k-points) on 4 vCPUs (AMD EPYC), summing to 61 s.", "Together these used 60 vCPU-minutes."]}}